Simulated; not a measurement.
{"formula": "HfMn6Co6", "space_group": "Immm", "property": "electric field gradients and quadrupole couplings", "method": {"name": "r²SCAN", "program": "dft", "known_error": "In our tests on 74 crystals, none a known magnet or with a U, 83 quadrupole couplings lay typically 10% from the measured ones, but small ones can be far off, and in four salts with nearly degenerate d orbitals Fe's Mössbauer splittings were mostly 1.6 to 3 times too large."}, "notes": ["The gradients are for atoms at rest. Vzz is the tensor's principal value of largest size. A coupling is the size of eQVzz/h, for the isotope's tabulated quadrupole moment Q (Stone, IAEA, INDC(NDS)-0833, 2021). A site's number counts its element's sites in the structure's order.", "Spin–orbit coupling is left out, which can move the gradients at and beside Hf. In our tests it moved some heavy elements' by next to nothing, and Bi's in Bi₂Se₃ by over half.", "The gradients are those of the magnetic state, whose order, uneven filling of the orbitals or slight distortion can give a site a gradient or an asymmetry that the structure's symmetry forbids. Where it makes a site's atoms differ, the largest is given. An NQR line leaves out the hyperfine field of that order, which would split it.", "The remaining notes are on the crystal's structure and ground state.", "r²SCAN puts the magnetic metals Cr, Fe and Co too low in energy beside many of their compounds, so one that has been made can seem unstable, most of all where that element is among its competing phases.", "r²SCAN can give a metal moments that are too large, or that the real one lacks, and can choose the wrong order.", "r²SCAN's large moments on Mn made several metals' volumes over 5% too large in our tests."], "caution": "Some of these results are doubtful; see the notes after them.", "values": {"sites": {"Hf": {"Vzz_1e21_V_per_m2": 6.46, "asymmetry": 0.12, "isotope": "177Hf", "quadrupole_coupling_size_MHz": 526, "highest_NQR_line_MHz": 113}, "Mn1": {"Vzz_1e21_V_per_m2": 4.6, "asymmetry": 0.22, "isotope": "55Mn", "quadrupole_coupling_size_MHz": 36.7, "highest_NQR_line_MHz": 10.9}, "Mn2": {"Vzz_1e21_V_per_m2": -4.14, "asymmetry": 0.52, "isotope": "55Mn", "quadrupole_coupling_size_MHz": 33.0, "highest_NQR_line_MHz": 9.46}, "Mn3": {"Vzz_1e21_V_per_m2": -4.55, "asymmetry": 0.09, "isotope": "55Mn", "quadrupole_coupling_size_MHz": 36.3, "highest_NQR_line_MHz": 10.9}, "Co1": {"Vzz_1e21_V_per_m2": -2.48, "asymmetry": 0.94, "Vzz_axis": "along c", "isotope": "59Co", "quadrupole_coupling_size_MHz": 25.2, "highest_NQR_line_MHz": 4.89}, "Co2": {"Vzz_1e21_V_per_m2": 3.85, "asymmetry": 0.62, "Vzz_axis": "at 71° to its shortest bond (to Co)", "isotope": "59Co", "quadrupole_coupling_size_MHz": 39.1, "highest_NQR_line_MHz": 8.04}}}, "structure": {"cell": {"a": 4.854, "b": 8.54, "c": 8.266}, "sites": [["Hf", "2a", 0, 0, 0], ["Mn", "4g", 0, 0.3449, 0], ["Mn", "4i", 0, 0, 0.3435], ["Mn", "4j", 0.5, 0, 0.1861], ["Co", "4h", 0, 0.2631, 0.5], ["Co", "8k", 0.25, 0.25, 0.25]], "relaxed_in": "r²SCAN", "starting_structure": "a calculated one from the Alexandria database"}, "ground_state": {"method": "r²SCAN", "program": "dft", "energy_above_hull_meV_per_atom": 168, "magnetic_order": "ferrimagnetic"}, "notes_on_the_results": {"notes": ["By Löwdin's projections, Co1's d orbitals hold 7.78 electrons, and dxy + dx²−y² − (dxz + dyz)/2 − dz² is +0.06, with z along the axis of Vzz; Co2's d orbitals hold 7.80 electrons, and dxy + dx²−y² − (dxz + dyz)/2 − dz² is +0.03, with z along the axis of Vzz. These counts move charge from anions to cations, so they compare only between sites with like neighbours, and to about 0.03 electron. A positive imbalance makes Vzz more positive, but uneven p orbitals, which aren't counted, often outweigh it.", "At Hf, Mn1, Mn2 and Mn3, a coarser mesh of k-points may change the gradient by up to a quarter, or by 0.04 × 10²¹ V/m² where it is small.", "Where the asymmetry is near 1, Vzz's sign and axis say little."]}, "run_times": {"this_property": ["r²SCAN single point with electric field gradients, 2 runs (13 atoms, spin-polarised): 73 s (540 k-points) and 4.0 min (1,215 k-points) on 16 vCPUs (Intel Xeon).", "r²SCAN single point (13 atoms, 540 k-points, spin-polarised): 97 s on 16 vCPUs (Intel Xeon).", "Together these used 1.8 vCPU-hours."]}}